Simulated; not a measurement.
{"material": "amorphous SiO₂/largely crystalline HfO₂ with an oxide layer of 50% In and 50% Mo", "family": "dipole layers between amorphous silica and largely crystalline hafnia", "design": {"dopant": "Mo", "codopant": "In", "share": 50}, "added_cations_1e14_per_cm2": {"In": 3.63, "Mo": 3.63}, "method": "Learned potentials made this structure. NEP89 quenched the two films, and PET-MAD relaxed them, and then, with every mass set to 25 u, melted the middle of the stack at 5000 K, held it at 3200 K for 4.5 ps, cooled it to 1400 K in 9 ps and then to 100 K, and relaxed it. r²SCAN at 500 eV (PAW, Γ point, dipole correction) then relaxed it for up to 12 steps, towards 0.12 eV/Å. Atoms tagged 0 stayed where the potentials put them, and those tagged 2 moved as one body. The undoped stacks' and crystalline oxides' values were calculated beforehand in the DFT code, with the same PAW files. A threshold shift is the vacuum step of a blank, which is the same stack with a layer of HfO₂, less this stack's.", "check_against_measurements": "This method missed its check: for six elements, differences between mean shifts were 0.32 V off, where 0.25 was allowed and predicting no change gives 0.44. That supports a large change's direction, and not its size. The other quantities are unchecked. No measured shift was compared for In. No measured shift was compared for Mo.", "limits": "There is no silicon channel, gate metal or fixed charge, and the layer was put at the interface by hand. The potentials have no explicit long-range electrostatics. PET-MAD's energies favour large dipoles more than r²SCAN's do, so it probably exaggerates differences between layers. The slab's free faces can set its gap. The melt's height is fixed by an assumed volume for each oxide, which the added thickness mostly repeats.", "note": "This is one small glass. Its step scatters from glass to glass by 0.6 to 1.2 V, depending on the layer, so only the mean of many is a prediction. A state's shares are as the DFT code divides it among the atoms, and another division would give other shares.", "zero_of_the_shifts": "The blank only adds HfO₂ to HfO₂, which should shift nothing, yet its vacuum step lies 0.26 ± 0.05 V from that of the stack with no layer, for an unknown cause. So the zero of these shifts is unsure by about that much, and those from the blank were mostly more negative than the measured ones. This layer's mean shift is negative from the blank and positive from the stack with no layer, so the calculation doesn't show which way it moves a threshold.", "threshold_shift_of_all_cells_V": {"mean": -0.236, "standard_error": 0.079, "cells": 126, "mean_from_the_stack_with_no_layer": 0.022}, "r2SCAN": {"vacuum_step_hafnia_less_silica_eV": -2.371, "slab_gap_eV": 1.969, "highest_filled_state_shares": {"Si": 0.03, "O": 0.95, "Hf": 0.0, "In": 0.01, "Mo": 0.0}, "lowest_empty_state_shares": {"Si": 0.0, "O": 0.35, "Hf": 0.05, "In": 0.0, "Mo": 0.6}, "threshold_shift_V": -0.031, "largest_force_left_eV_per_angstrom": 0.103, "dopants": {"In": {"effective_coordination_number": 4.52, "oxygen_bond_angstrom": 2.115, "share_of_its_oxygens_on_Si": 0.5, "share_of_its_oxygens_on_Hf": 0.44}, "Mo": {"effective_coordination_number": 4.19, "oxygen_bond_angstrom": 1.81, "share_of_its_oxygens_on_Si": 0.26, "share_of_its_oxygens_on_Hf": 0.42}}, "Si_O_Si_bridges": 41, "oxygens_on_one_Si": 14, "O_O_bonds": 0}, "structure_from_the_learned_potentials": {"cell_angstrom": [10.5, 10.5, 30.0], "elements": "Si O O O O O Si Si Si O O Si O O O O Si O Si O O Si Si O O O Si O O Si O O Si Si O Si O Si O O Si Si Si O O O O O Si O O O O O O O O O Si O O O Si O Si O Si O O O Si O Hf Hf Hf O O O O O O O O O O O O Hf Hf Hf O O Hf Hf Hf O Hf Hf O Hf Hf O O O O O Hf O O O Hf Hf O Hf O O O Hf O Hf O O O O O O O O Hf O O O O O O Hf Hf Hf O Hf O O O O O O O In O O O O O Mo Mo O O In O O O O O O O O In Mo In Mo", "tags": "11100010111010010101100000010100011110001100100101010010101101101001010122221122211221111112112221212121112211112111221221111222221221212221112211111111111111111111111111", "positions_angstrom": [[9.232, 6.48, 11.207], [7.916, 7.435, 11.18], [4.921, 0.794, 10.312], [1.648, 9.165, 5.728], [3.771, 7.743, 5.35], [7.476, 1.032, 5.991], [0.753, 3.132, 13.466], [8.667, 5.42, 8.405], [5.648, 7.464, 13.378], [8.28, 4.583, 14.865], [5.056, 6.988, 11.955], [5.131, 8.196, 6.137], [8.202, 0.402, 14.742], [7.151, 5.95, 8.285], [3.136, 3.356, 7.294], [6.637, 8.772, 13.077], [9.757, 3.975, 6.382], [8.791, 9.825, 12.129], [4.71, 3.02, 7.266], [3.103, 2.705, 10.683], [1.7, 4.392, 9.43], [0.182, 9.459, 6.344], [2.316, 7.725, 6.047], [6.136, 0.165, 8.014], [9.752, 8.157, 6.007], [8.655, 4.036, 7.571], [6.038, 0.501, 6.454], [4.362, 1.538, 13.13], [9.465, 2.635, 5.577], [2.233, 4.057, 10.922], [4.958, 1.707, 6.328], [1.26, 6.576, 5.628], [10.224, 6.617, 6.192], [5.533, 2.677, 12.97], [9.741, 2.418, 13.307], [4.643, 2.382, 10.307], [0.867, 8.896, 13.792], [5.891, 5.716, 7.296], [1.317, 1.88, 8.595], [0.708, 3.971, 7.099], [6.356, 0.364, 9.63], [3.528, 6.848, 11.472], [0.189, 0.71, 8.754], [9.818, 6.382, 7.764], [2.269, 10.47, 12.022], [0.458, 9.828, 7.92], [9.933, 0.17, 5.629], [7.474, 1.445, 10.081], [9.016, 1.282, 6.345], [1.838, 1.96, 13.758], [6.062, 6.858, 6.122], [10.389, 0.438, 10.323], [9.345, 1.273, 7.965], [4.539, 5.926, 8.187], [3.444, 7.547, 10.015], [2.402, 7.455, 7.657], [0.038, 7.415, 11.123], [9.585, 5.311, 5.454], [2.877, 0.849, 13.212], [3.135, 5.289, 11.413], [4.741, 8.423, 7.708], [5.472, 3.206, 11.438], [8.205, 5.948, 13.988], [5.104, 2.772, 8.81], [7.515, 8.901, 11.658], [5.697, 9.625, 5.631], [1.774, 3.389, 8.164], [9.062, 5.392, 9.989], [5.662, 4.224, 6.696], [2.558, 7.589, 12.55], [3.788, 7.325, 8.464], [6.698, 9.473, 10.398], [4.427, 4.466, 24.21], [7.927, 9.718, 24.228], [6.177, 1.801, 23.113], [7.927, 0.686, 22.836], [2.679, 7.355, 20.984], [7.945, 1.963, 19.08], [6.179, 8.424, 24.597], [4.428, 3.213, 22.625], [7.931, 8.468, 22.642], [7.872, 7.243, 19.006], [4.567, 10.076, 19.009], [6.175, 5.613, 24.642], [6.174, 0.367, 24.649], [2.542, 9.855, 20.325], [6.157, 2.05, 20.97], [2.73, 5.921, 19.415], [4.454, 8.604, 20.482], [6.144, 5.922, 19.122], [6.14, 7.286, 20.903], [4.427, 0.685, 22.828], [9.505, 6.001, 19.158], [0.98, 3.287, 20.445], [4.426, 9.72, 24.225], [0.927, 0.687, 22.828], [0.927, 4.467, 24.215], [7.981, 3.43, 20.465], [4.429, 8.465, 22.641], [6.266, 0.708, 19.438], [7.926, 4.465, 24.213], [4.356, 4.748, 18.999], [2.677, 0.37, 24.646], [7.066, 2.191, 13.206], [9.794, 4.527, 20.554], [6.205, 4.564, 20.673], [2.679, 7.056, 23.122], [9.674, 3.174, 24.588], [9.654, 9.861, 20.881], [9.698, 2.049, 20.951], [4.438, 3.431, 20.536], [0.83, 8.614, 20.478], [9.68, 8.426, 24.598], [7.9, 8.624, 20.512], [2.559, 0.518, 17.528], [9.669, 7.294, 20.89], [7.928, 5.941, 22.83], [9.676, 1.804, 23.117], [7.88, 10.009, 18.982], [9.678, 7.057, 23.123], [2.679, 5.614, 24.643], [6.196, 9.808, 20.87], [2.625, 4.58, 20.871], [1.025, 1.63, 19.198], [2.769, 2.057, 20.911], [2.678, 3.174, 24.58], [0.922, 3.214, 22.631], [9.678, 0.369, 24.65], [2.677, 1.803, 23.111], [7.926, 3.214, 22.628], [1.232, 4.463, 18.646], [9.677, 5.614, 24.643], [0.929, 5.938, 22.829], [6.598, 2.679, 16.192], [0.927, 8.464, 22.641], [9.629, 0.653, 19.345], [0.927, 9.721, 24.224], [6.178, 7.056, 23.121], [6.176, 3.172, 24.582], [8.37, 2.534, 15.005], [1.041, 7.116, 19.034], [9.641, 2.57, 16.474], [4.428, 5.939, 22.824], [2.677, 8.426, 24.595], [4.4, 7.851, 14.329], [10.019, 6.13, 17.167], [9.013, 5.64, 12.605], [8.601, 1.423, 11.756], [5.248, 3.89, 14.057], [0.304, 9.534, 18.687], [4.369, 7.226, 19.014], [3.088, 10.228, 14.476], [8.768, 7.429, 14.494], [2.523, 8.507, 14.259], [2.945, 0.803, 19.126], [6.851, 8.874, 16.103], [1.064, 3.765, 11.99], [0.498, 9.35, 11.637], [7.917, 4.748, 18.873], [4.453, 1.989, 19.0], [2.106, 7.828, 15.867], [6.597, 6.276, 13.918], [9.561, 9.283, 16.316], [5.966, 5.443, 16.949], [3.962, 3.603, 16.508], [0.815, 4.214, 14.647], [0.46, 8.053, 17.149], [5.477, 4.052, 15.93], [0.307, 4.243, 16.629], [8.223, 9.149, 15.168]]}, "structure_after_r2SCAN": {"cell_angstrom": [10.5, 10.5, 30.0], "elements": "Si O O O O O Si Si Si O O Si O O O O Si O Si O O Si Si O O O Si O O Si O O Si Si O Si O Si O O Si Si Si O O O O O Si O O O O O O O O O Si O O O Si O Si O Si O O O Si O Hf Hf Hf O O O O O O O O O O O O Hf Hf Hf O O Hf Hf Hf O Hf Hf O Hf Hf O O O O O Hf O O O Hf Hf O Hf O O O Hf O Hf O O O O O O O O Hf O O O O O O Hf Hf Hf O Hf O O O O O O O In O O O O O Mo Mo O O In O O O O O O O O In Mo In Mo", "tags": "11100010111010010101100000010100011110001100100101010010101101101001010122221122211221111112112221212121112211112111221221111222221221212221112211111111111111111111111111", "positions_angstrom": [[9.294, 6.282, 11.184], [7.988, 7.248, 11.104], [4.931, 0.664, 10.242], [1.648, 9.165, 5.728], [3.771, 7.743, 5.35], [7.476, 1.032, 5.991], [0.885, 2.838, 13.293], [8.667, 5.42, 8.405], [5.749, 7.232, 13.308], [8.279, 4.166, 14.71], [5.159, 6.888, 11.848], [5.131, 8.196, 6.137], [8.436, -0.008, 14.641], [7.151, 5.95, 8.285], [3.136, 3.356, 7.294], [6.81, 8.507, 13.079], [9.757, 3.975, 6.382], [8.903, 9.597, 12.015], [4.71, 3.02, 7.266], [3.151, 2.566, 10.663], [1.77, 4.375, 9.431], [0.182, 9.459, 6.344], [2.316, 7.725, 6.047], [6.136, 0.165, 8.014], [9.752, 8.157, 6.007], [8.655, 4.036, 7.571], [6.038, 0.501, 6.454], [4.518, 1.15, 12.972], [9.465, 2.635, 5.577], [2.325, 3.94, 10.88], [4.958, 1.707, 6.328], [1.26, 6.576, 5.628], [10.224, 6.617, 6.192], [5.674, 2.295, 12.843], [9.881, 2.125, 13.172], [4.682, 2.253, 10.259], [0.946, 8.668, 13.733], [5.891, 5.716, 7.296], [1.317, 1.88, 8.595], [0.708, 3.971, 7.099], [6.38, 0.225, 9.618], [3.627, 6.684, 11.413], [0.189, 0.71, 8.754], [9.818, 6.382, 7.764], [2.406, 10.123, 11.869], [0.458, 9.828, 7.92], [9.933, 0.17, 5.629], [7.507, 1.287, 10.038], [9.016, 1.282, 6.345], [1.989, 1.674, 13.503], [6.062, 6.858, 6.122], [10.453, 0.391, 10.331], [9.345, 1.273, 7.965], [4.539, 5.926, 8.187], [3.436, 7.48, 10.023], [2.402, 7.455, 7.657], [0.114, 7.197, 11.127], [9.585, 5.311, 5.454], [3.014, 0.514, 13.053], [3.31, 5.111, 11.362], [4.741, 8.423, 7.708], [5.572, 2.993, 11.396], [8.222, 5.581, 13.921], [5.104, 2.772, 8.81], [7.598, 8.706, 11.605], [5.697, 9.625, 5.631], [1.774, 3.389, 8.164], [9.115, 5.238, 9.95], [5.662, 4.224, 6.696], [2.628, 7.292, 12.538], [3.788, 7.325, 8.464], [6.712, 9.332, 10.414], [4.631, 3.563, 23.92], [8.131, 8.816, 23.938], [6.381, 0.899, 22.823], [8.131, -0.216, 22.545], [2.875, 6.478, 20.715], [8.139, 1.1, 18.768], [6.383, 7.521, 24.307], [4.632, 2.31, 22.335], [8.135, 7.565, 22.352], [8.061, 6.415, 18.736], [4.755, 9.213, 18.737], [6.379, 4.71, 24.352], [6.378, -0.536, 24.359], [2.755, 8.982, 20.055], [6.346, 1.144, 20.661], [2.931, 5.066, 19.154], [4.635, 7.756, 20.2], [6.333, 5.081, 18.922], [6.341, 6.406, 20.641], [4.631, -0.217, 22.538], [9.67, 5.169, 18.888], [1.189, 2.418, 20.17], [4.631, 8.817, 23.935], [1.131, -0.216, 22.538], [1.131, 3.564, 23.925], [8.175, 2.545, 20.16], [4.634, 7.562, 22.351], [6.458, -0.185, 19.125], [8.13, 3.563, 23.923], [4.58, 3.891, 18.772], [2.881, -0.533, 24.356], [7.192, 1.778, 13.073], [10.006, 3.632, 20.214], [6.409, 3.662, 20.44], [2.883, 6.153, 22.832], [9.878, 2.271, 24.298], [9.862, 8.978, 20.616], [9.904, 1.162, 20.658], [4.642, 2.54, 20.259], [1.048, 7.726, 20.206], [9.884, 7.523, 24.308], [8.103, 7.768, 20.251], [2.767, -0.373, 17.236], [9.865, 6.407, 20.615], [8.132, 5.038, 22.54], [9.88, 0.902, 22.827], [8.095, 9.143, 18.737], [9.883, 6.154, 22.833], [2.883, 4.712, 24.353], [6.392, 8.928, 20.578], [2.825, 3.697, 20.602], [1.254, 0.776, 18.905], [2.974, 1.16, 20.638], [2.882, 2.271, 24.29], [1.127, 2.311, 22.341], [9.882, -0.534, 24.36], [2.881, 0.9, 22.821], [8.131, 2.311, 22.338], [1.514, 3.61, 18.379], [9.881, 4.711, 24.353], [1.133, 5.036, 22.539], [6.688, 2.091, 16.019], [1.132, 7.562, 22.351], [9.826, -0.233, 19.069], [1.131, 8.818, 23.934], [6.382, 6.154, 22.831], [6.38, 2.269, 24.292], [8.487, 2.134, 14.845], [1.238, 6.254, 18.763], [9.807, 2.052, 16.247], [4.633, 5.036, 22.534], [2.881, 7.524, 24.305], [4.51, 7.632, 14.256], [10.18, 5.384, 16.929], [9.056, 5.393, 12.539], [8.78, 1.192, 11.581], [5.364, 3.477, 13.959], [0.556, 8.698, 18.462], [4.557, 6.38, 18.762], [3.178, 9.958, 14.357], [8.806, 6.999, 14.558], [2.606, 8.223, 14.183], [3.117, -0.061, 18.837], [6.904, 8.666, 16.043], [1.123, 3.628, 11.894], [0.581, 9.134, 11.58], [8.079, 3.91, 18.615], [4.595, 1.128, 18.68], [2.211, 7.375, 15.711], [6.632, 5.973, 13.791], [9.642, 8.802, 16.316], [6.054, 4.832, 16.772], [3.984, 2.972, 16.314], [1.017, 3.87, 14.508], [0.496, 7.316, 16.87], [5.53, 3.434, 15.802], [0.664, 3.546, 16.449], [8.317, 8.776, 15.127]]}, "run_times": ["melt and quench of 2 cells with the learned potential PET-MAD, 64 runs (170 atoms): 1,964 to 9,350 s each on 4 vCPUs (AMD EPYC, Intel Xeon).", "r²SCAN relaxation, 128 runs (170 atoms): 116 to 1,309 s each on 16 vCPUs (AMD EPYC, Intel Xeon).", "HSE06 single point, 4 runs (170 atoms): 805 to 995 s each on 16 vCPUs (Intel Xeon)."]}